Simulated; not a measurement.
{"material": "amorphous SiO₂/largely crystalline HfO₂ with an oxide layer of 75% Be and 25% Tb", "family": "dipole layers between amorphous silica and largely crystalline hafnia", "design": {"dopant": "Be", "codopant": "Tb", "share": 25}, "added_cations_1e14_per_cm2": {"Be": 5.44, "Tb": 1.81}, "method": "Learned potentials made this structure. NEP89 quenched the two films, and PET-MAD relaxed them, and then, with every mass set to 25 u, melted the middle of the stack at 5000 K, held it at 3200 K for 4.5 ps, cooled it to 1400 K in 9 ps and then to 100 K, and relaxed it. r²SCAN in our DFT code at 500 eV (PAW, Γ point, dipole correction) then relaxed it for up to 12 steps, towards 0.12 eV/Å. Atoms tagged 0 stayed where the potentials put them, and those tagged 2 moved as one body. The undoped stacks' and crystalline oxides' values were calculated beforehand in our DFT code, with the same PAW files. A threshold shift is the vacuum step of a blank, which is the same stack with a layer of HfO₂, less this stack's. The learned potential is poor for open 4f shells, so it melted Y in place of Tb, and only the DFT relaxation tells the two apart. There Tb is trivalent, with its 4f electrons held in the core, so their levels are left out of the gap.", "check_against_measurements": "This method missed its check: for six elements, differences between mean shifts were 0.32 V off, where 0.25 was allowed and predicting no change gives 0.44. That supports a large change's direction, and not its size. The other quantities are unchecked. No measured shift was compared for Be. No measured shift was compared for Tb.", "limits": "There is no silicon channel, gate metal or fixed charge, and the layer was put at the interface by hand. The potentials have no explicit long-range electrostatics. PET-MAD's energies favour large dipoles more than r²SCAN's do, so it probably exaggerates differences between layers. The slab's free faces can set its gap. The melt's height is fixed by an assumed volume for each oxide, which the added thickness mostly repeats.", "note": "This is one small glass. Its step scatters from glass to glass by 0.6 to 1.2 V, depending on the layer, so only the mean of many is a prediction. A state's shares are as our DFT code divides it among the atoms, and another division would give other shares.", "caution": "Some of these results are doubtful; see the notes after them.", "zero_of_the_shifts": "The blank only adds HfO₂ to HfO₂, which should shift nothing, yet its vacuum step lies 0.26 ± 0.05 V from that of the stack with no layer, for an unknown cause. So the zero of these shifts is unsure by about that much, and those from the blank were mostly more negative than the measured ones. This layer's mean shift is negative from the blank and positive from the stack with no layer, so the calculation doesn't show which way it moves a threshold.", "threshold_shift_of_all_cells_V": {"mean": -0.131, "standard_error": 0.073, "cells": 128, "mean_from_the_stack_with_no_layer": 0.133}, "r2SCAN": {"vacuum_step_hafnia_less_silica_eV": -0.729, "slab_gap_eV": 4.269, "highest_filled_state_shares": {"O": 0.95, "Si": 0.0, "Hf": 0.05, "Be": 0.0, "Tb": 0.0}, "lowest_empty_state_shares": {"O": 0.59, "Si": 0.06, "Hf": 0.23, "Be": 0.03, "Tb": 0.09}, "threshold_shift_V": -0.56, "largest_force_left_eV_per_angstrom": 0.107, "dopants": {"Be": {"effective_coordination_number": 3.27, "oxygen_bond_angstrom": 1.597, "share_of_its_oxygens_on_Si": 0.56, "share_of_its_oxygens_on_Hf": 0.56}, "Tb": {"effective_coordination_number": 4.52, "oxygen_bond_angstrom": 2.246, "share_of_its_oxygens_on_Si": 0.3, "share_of_its_oxygens_on_Hf": 0.9}}, "Si_O_Si_bridges": 39, "oxygens_on_one_Si": 18, "O_O_bonds": 0}, "structure_from_the_learned_potentials": {"cell_angstrom": [10.5, 10.5, 28.0], "elements": "O O O Si O Si Si Si Si O O O Si O O Si O O Si O Si O O Si O Si O Si O Si O O O O O Si O O Si O Si O O O O O O Si O O O O O O O Si O Si Si Si Si O Si O O O O O Si O O O O Hf O Hf Hf O O O O O O O O O Hf Hf O O O Hf O Hf O O O O Hf O Hf O O O Hf O Hf Hf O O O O Hf Hf Hf O Hf Hf O Hf O O O Hf Hf Hf O O O Hf O Hf O O O O O O O O Hf O O O O Be O Tb O O Tb Be O Be O Be Be O O Be O", "tags": "10100111100101111100001100001000111111010101001000010001111010110101010022122122122221112121112222212211211121221221111211112212122111212111122211111111111111111", "positions_angstrom": [[2.009, 9.769, 9.219], [8.64, 5.703, 7.558], [4.379, 9.526, 8.175], [5.654, 4.928, 6.749], [6.681, 10.021, 8.858], [5.32, 0.302, 8.572], [2.867, 2.168, 15.174], [4.576, 5.699, 13.477], [1.545, 4.763, 9.312], [6.353, 4.644, 8.195], [8.553, 8.902, 7.44], [1.913, 3.012, 12.046], [1.719, 0.686, 8.54], [4.307, 8.355, 18.083], [8.204, 4.551, 9.982], [9.316, 0.074, 11.332], [4.613, 0.93, 9.864], [0.177, 0.848, 11.824], [2.967, 1.622, 5.97], [2.766, 3.223, 5.659], [8.082, 9.222, 8.938], [2.188, 3.916, 8.028], [7.879, 7.97, 9.999], [1.567, 1.637, 11.352], [8.873, 7.211, 5.411], [7.969, 4.474, 8.405], [9.904, 9.843, 5.399], [2.728, 4.519, 6.613], [9.493, 8.97, 11.935], [0.227, 0.651, 5.94], [0.451, 7.987, 6.781], [4.494, 1.259, 5.477], [9.756, 6.444, 11.053], [9.138, 10.214, 9.75], [0.233, 4.133, 10.099], [3.206, 8.712, 8.97], [1.451, 1.722, 9.737], [8.064, 7.203, 12.828], [8.563, 2.838, 6.017], [2.833, 0.668, 11.737], [8.208, 5.837, 5.988], [9.123, 4.283, 12.37], [2.876, 1.287, 7.564], [5.332, 1.712, 12.12], [8.455, 3.114, 7.631], [5.592, 3.574, 5.883], [2.083, 3.567, 14.885], [9.53, 8.482, 6.227], [0.432, 0.506, 7.556], [6.58, 5.996, 5.94], [1.726, 0.815, 5.278], [4.247, 4.298, 12.666], [4.114, 5.325, 6.874], [0.811, 6.047, 8.567], [7.326, 1.817, 5.602], [8.678, 7.61, 11.354], [4.911, 9.615, 11.833], [4.409, 0.588, 11.414], [3.825, 8.392, 11.998], [1.43, 6.865, 7.315], [2.7, 8.411, 17.79], [1.761, 5.754, 6.164], [9.524, 4.812, 10.905], [2.665, 4.981, 10.44], [8.563, 4.352, 5.332], [4.664, 7.109, 12.611], [5.712, 1.647, 7.716], [3.47, 8.064, 10.438], [5.797, 2.002, 6.145], [8.069, 0.837, 11.968], [2.737, 7.598, 7.945], [9.898, 2.016, 5.636], [8.247, 3.038, 20.908], [9.721, 10.037, 22.293], [6.279, 10.044, 14.238], [9.722, 3.037, 22.293], [1.883, 8.287, 21.19], [6.941, 8.359, 19.005], [0.516, 4.785, 22.661], [2.996, 6.537, 20.905], [0.263, 1.656, 16.967], [5.717, 6.539, 20.711], [8.575, 1.288, 22.722], [3.324, 4.787, 22.719], [8.245, 6.54, 20.909], [1.449, 4.766, 19.16], [8.266, 1.688, 17.598], [5.559, 10.116, 18.621], [0.516, 8.288, 22.664], [2.685, 8.82, 13.034], [5.716, 10.037, 20.712], [6.251, 1.171, 15.3], [6.732, 4.766, 19.057], [0.54, 6.496, 18.494], [0.47, 3.036, 20.705], [5.764, 1.287, 22.668], [2.998, 3.037, 20.905], [8.576, 8.289, 22.722], [4.47, 3.036, 22.295], [4.325, 1.174, 18.666], [7.134, 1.288, 21.197], [3.323, 1.288, 22.718], [2.005, 7.143, 16.946], [0.555, 6.364, 14.307], [7.135, 4.788, 21.195], [9.604, 1.384, 19.161], [5.686, 6.378, 18.442], [8.346, 8.184, 17.462], [0.467, 10.036, 20.706], [8.688, 4.735, 15.433], [0.468, 6.538, 20.706], [8.577, 4.79, 22.721], [9.924, 7.868, 13.926], [7.132, 8.289, 21.198], [1.886, 4.786, 21.19], [6.904, 1.224, 19.091], [1.81, 5.439, 15.488], [5.344, 3.167, 18.551], [1.72, 1.374, 19.055], [4.467, 10.037, 22.296], [1.891, 8.077, 19.153], [6.361, 2.61, 16.964], [0.521, 4.848, 16.948], [7.795, 4.48, 13.834], [1.884, 1.288, 21.189], [9.721, 6.538, 22.293], [10.002, 8.39, 18.64], [5.765, 4.787, 22.666], [8.23, 1.543, 15.47], [4.468, 6.536, 22.296], [5.72, 3.036, 20.711], [0.228, 10.352, 18.541], [2.19, 9.925, 17.434], [6.389, 10.34, 16.857], [3.323, 8.287, 22.717], [6.551, 7.109, 16.76], [0.516, 1.288, 22.661], [0.496, 9.444, 14.306], [4.43, 4.889, 18.04], [9.151, 10.18, 17.158], [0.43, 3.035, 18.517], [2.995, 10.038, 20.906], [8.244, 10.038, 20.909], [5.764, 8.287, 22.67], [3.607, 5.979, 14.716], [6.883, 1.628, 12.452], [2.037, 0.894, 14.502], [10.265, 0.829, 15.152], [6.129, 5.628, 14.003], [4.416, 2.172, 14.546], [6.516, 7.95, 14.62], [2.88, 1.069, 17.945], [8.609, 8.158, 15.341], [1.954, 9.914, 13.83], [9.166, 6.31, 17.656], [4.986, 2.859, 13.22], [9.301, 4.849, 16.877], [9.056, 3.547, 17.864], [6.728, 2.763, 13.611], [2.885, 4.123, 11.667], [3.049, 2.041, 16.756]]}, "structure_after_r2SCAN": {"cell_angstrom": [10.5, 10.5, 28.0], "elements": "O O O Si O Si Si Si Si O O O Si O O Si O O Si O Si O O Si O Si O Si O Si O O O O O Si O O Si O Si O O O O O O Si O O O O O O O Si O Si Si Si Si O Si O O O O O Si O O O O Hf O Hf Hf O O O O O O O O O Hf Hf O O O Hf O Hf O O O O Hf O Hf O O O Hf O Hf Hf O O O O Hf Hf Hf O Hf Hf O Hf O O O Hf Hf Hf O O O Hf O Hf O O O O O O O O Hf O O O O Be O Tb O O Tb Be O Be O Be Be O O Be O", "tags": "10100111100101111100001100001000111111010101001000010001111010110101010022122122122221112121112222212211211121221221111211112212122111212111122211111111111111111", "positions_angstrom": [[2.032, 9.766, 9.204], [8.64, 5.703, 7.558], [4.391, 9.515, 8.115], [5.654, 4.928, 6.749], [6.681, 10.021, 8.858], [5.319, 0.289, 8.545], [2.998, 2.114, 15.102], [4.713, 5.645, 13.373], [1.562, 4.767, 9.31], [6.353, 4.644, 8.195], [8.553, 8.902, 7.44], [2.009, 2.974, 12.014], [1.719, 0.686, 8.54], [4.478, 8.316, 17.96], [8.228, 4.539, 9.977], [9.394, 0.032, 11.3], [4.576, 0.903, 9.818], [0.241, 0.816, 11.82], [2.967, 1.622, 5.97], [2.766, 3.223, 5.659], [8.082, 9.222, 8.938], [2.188, 3.916, 8.028], [7.901, 7.963, 9.986], [1.635, 1.595, 11.349], [8.873, 7.211, 5.411], [7.969, 4.474, 8.405], [9.904, 9.843, 5.399], [2.728, 4.519, 6.613], [9.6, 8.932, 11.866], [0.227, 0.651, 5.94], [0.451, 7.987, 6.781], [4.494, 1.259, 5.477], [9.805, 6.419, 11.01], [9.168, 10.205, 9.717], [0.261, 4.102, 10.072], [3.232, 8.714, 8.946], [1.468, 1.707, 9.741], [8.136, 7.2, 12.783], [8.563, 2.838, 6.017], [2.887, 0.604, 11.72], [8.208, 5.837, 5.988], [9.214, 4.24, 12.346], [2.876, 1.287, 7.564], [5.406, 1.666, 12.039], [8.455, 3.114, 7.631], [5.592, 3.574, 5.883], [2.227, 3.517, 14.802], [9.53, 8.482, 6.227], [0.432, 0.506, 7.556], [6.58, 5.996, 5.94], [1.726, 0.815, 5.278], [4.362, 4.241, 12.576], [4.114, 5.325, 6.874], [0.811, 6.047, 8.567], [7.326, 1.817, 5.602], [8.736, 7.592, 11.314], [5.023, 9.577, 11.734], [4.461, 0.544, 11.371], [3.961, 8.341, 11.942], [1.43, 6.865, 7.315], [2.873, 8.356, 17.667], [1.761, 5.754, 6.164], [9.564, 4.789, 10.88], [2.683, 4.988, 10.432], [8.563, 4.352, 5.332], [4.808, 7.037, 12.484], [5.712, 1.647, 7.716], [3.522, 8.053, 10.396], [5.797, 2.002, 6.145], [8.141, 0.762, 11.948], [2.737, 7.598, 7.945], [9.898, 2.016, 5.636], [8.433, 2.984, 20.794], [9.906, 9.983, 22.179], [6.366, 10.024, 14.141], [9.908, 2.983, 22.179], [2.069, 8.233, 21.076], [7.119, 8.306, 18.899], [0.702, 4.731, 22.546], [3.182, 6.483, 20.791], [0.418, 1.644, 16.836], [5.903, 6.485, 20.597], [8.761, 1.234, 22.607], [3.51, 4.733, 22.605], [8.431, 6.486, 20.795], [1.638, 4.718, 19.042], [8.449, 1.643, 17.491], [5.75, 10.062, 18.517], [0.702, 8.234, 22.549], [2.89, 8.76, 13.047], [5.902, 9.984, 20.598], [6.378, 1.134, 15.226], [6.9, 4.705, 18.936], [0.718, 6.447, 18.389], [0.656, 2.982, 20.591], [5.95, 1.233, 22.554], [3.184, 2.984, 20.79], [8.762, 8.236, 22.608], [4.656, 2.982, 22.181], [4.5, 1.098, 18.562], [7.319, 1.235, 21.083], [3.509, 1.234, 22.604], [2.174, 7.1, 16.809], [0.689, 6.282, 14.177], [7.321, 4.734, 21.081], [9.788, 1.32, 19.038], [5.856, 6.313, 18.347], [8.525, 8.14, 17.365], [0.653, 9.982, 20.592], [8.796, 4.693, 15.393], [0.654, 6.484, 20.592], [8.762, 4.736, 22.606], [10.055, 7.789, 13.832], [7.317, 8.235, 21.084], [2.071, 4.732, 21.076], [7.092, 1.166, 18.978], [1.952, 5.396, 15.379], [5.502, 3.12, 18.456], [1.898, 1.323, 18.939], [4.653, 9.983, 22.182], [2.078, 8.006, 19.033], [6.513, 2.556, 16.872], [0.668, 4.821, 16.841], [7.893, 4.382, 13.814], [2.07, 1.234, 21.075], [9.907, 6.484, 22.178], [10.179, 8.345, 18.531], [5.951, 4.733, 22.551], [8.361, 1.515, 15.357], [4.654, 6.482, 22.181], [5.905, 2.983, 20.597], [0.413, 10.295, 18.434], [2.359, 9.872, 17.328], [6.596, 10.278, 16.756], [3.509, 8.233, 22.603], [6.714, 7.06, 16.664], [0.701, 1.234, 22.546], [0.649, 9.339, 14.221], [4.591, 4.836, 17.946], [9.359, 10.135, 17.018], [0.61, 2.99, 18.405], [3.181, 9.984, 20.791], [8.43, 9.984, 20.794], [5.949, 8.233, 22.556], [3.749, 5.942, 14.609], [6.943, 1.54, 12.405], [2.186, 0.823, 14.448], [10.384, 0.749, 15.05], [6.257, 5.56, 13.912], [4.537, 2.125, 14.467], [6.645, 7.91, 14.56], [3.058, 1.013, 17.853], [8.766, 8.106, 15.254], [2.108, 9.838, 13.81], [9.323, 6.268, 17.578], [5.088, 2.806, 13.144], [9.449, 4.808, 16.818], [9.225, 3.503, 17.789], [6.821, 2.691, 13.537], [2.971, 4.09, 11.624], [3.209, 2.003, 16.681]]}, "notes_on_the_results": {"known_limit": "Where our DFT code holds a lanthanide's 4f shell in the core, it uses pslibrary's PAW files with an added f projector. That projector was set by agreement with VASP, so a repeat in VASP isn't wholly independent. "}, "run_times": ["melt and quench of 2 cells with the learned potential PET-MAD, 64 runs (161 atoms): 2,638 to 6,477 s each on 4 vCPUs (AMD EPYC, Intel Xeon).", "r²SCAN relaxation in our DFT code, 128 runs (161 atoms): 132 to 972 s each on 16 vCPUs (AMD EPYC, Intel Xeon).", "HSE06 single point in our DFT code, 4 runs (161 atoms): 801 to 875 s each on 16 vCPUs (AMD EPYC, Intel Xeon)."]}